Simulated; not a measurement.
{"material": "amorphous B₄₁Al₄₀Si₁₉ oxide", "nominal_atomic_percent": {"Al": 15.41, "B": 15.8, "O": 61.46, "Si": 7.32}, "how_its_cells_were_made": "The learned potential PET-MAD-S 1.6 cooled 6 melts of about 100 atoms (starting temperature 3300 to 4000 K) at 91 to 110 K/ps, with its pressure corrected to DFT's, to 45% of their starting temperature, and then to 300 K in a few ps. VASP, in r²SCAN+rVV10 without spin, then relaxed each glass's atoms and volume at 0 K. Springs kept the hot anions from pairing. So fast a quench leaves more disorder than a real glass has, and the composition may really crystallise or unmix.", "cell": "Number 1 of 6. One cell's values scatter about the glass's.", "atoms_in_the_cell": {"Al": 16, "B": 16, "O": 62, "Si": 7}, "structure": {"method": "A learned potential's quench, last relaxed in r²SCAN+rVV10 by our DFT code.", "cubic_cell_side_angstrom": 10.977, "positions_angstrom": {"Al": [[9.55, 6.87, 3.76], [0.23, 9.67, 5.93], [2.4, 5.63, 0.16], [3.98, 5.28, 5.49], [1.4, 8.34, 9.48], [2.72, 9.03, 6.86], [6.93, 2.87, 3.41], [4.99, 0.86, 2.12], [1.61, 2.76, 3.88], [6.8, 5.42, 4.58], [9.81, 10.13, 8.53], [8.28, 0.16, 6.09], [9.29, 5.55, 6.45], [10.43, 2.51, 5.85], [0.28, 0.72, 2.88], [1.78, 7.38, 4.24]], "B": [[8.21, 3.62, 10.29], [0.92, 3.17, 1.1], [10.58, 3.05, 9.99], [6.79, 7.65, 0.88], [2.55, 10.57, 1.53], [4.24, 2.68, 4.13], [10.39, 7.64, 7.54], [5.52, 9.14, 2.66], [0.4, 5.0, 4.79], [6.49, 2.53, 8.94], [6.16, 0.99, 10.82], [8.54, 0.61, 3.27], [1.16, 2.48, 8.22], [9.94, 9.75, 3.44], [5.69, 6.76, 7.04], [4.6, 7.17, 3.73]], "O": [[7.02, 6.32, 1.05], [4.35, 9.4, 6.62], [5.32, 2.12, 3.42], [1.48, 7.38, 10.94], [7.19, 4.51, 2.89], [8.43, 4.2, 0.53], [7.03, 3.58, 5.09], [4.47, 8.45, 3.31], [6.98, 3.55, 9.71], [0.15, 1.83, 4.39], [2.92, 5.47, 9.51], [9.26, 3.08, 9.59], [3.36, 6.58, 1.28], [6.43, 2.59, 7.56], [5.86, 1.77, 0.89], [0.73, 2.38, 6.95], [10.87, 2.74, 0.3], [5.64, 10.45, 2.87], [7.05, 8.13, 10.61], [9.59, 10.91, 2.56], [9.44, 8.54, 3.37], [2.14, 9.91, 9.57], [0.58, 3.36, 9.1], [10.37, 4.35, 5.51], [6.1, 1.37, 9.49], [3.39, 0.64, 1.56], [5.72, 9.46, 8.82], [10.92, 0.29, 9.17], [5.71, 6.45, 3.72], [6.46, 7.86, 6.82], [10.3, 8.19, 6.32], [9.32, 5.9, 2.36], [1.25, 10.67, 1.92], [4.81, 6.7, 8.08], [10.14, 6.34, 7.73], [9.8, 10.6, 6.79], [6.82, 10.51, 6.67], [1.49, 10.34, 7.16], [10.76, 8.5, 8.64], [2.4, 7.68, 8.1], [8.23, 4.47, 7.21], [10.96, 10.21, 4.25], [6.51, 10.66, 0.06], [3.09, 1.98, 4.2], [3.44, 6.63, 4.41], [8.17, 1.82, 2.86], [6.39, 8.44, 1.89], [1.65, 4.28, 0.9], [8.21, 10.97, 4.4], [3.03, 9.32, 1.1], [2.9, 5.4, 6.83], [1.75, 8.6, 5.47], [4.42, 3.91, 4.6], [1.04, 2.39, 2.25], [2.12, 1.57, 8.67], [8.42, 6.18, 5.0], [1.52, 4.4, 4.39], [5.67, 5.7, 6.12], [0.22, 6.35, 4.51], [8.29, 9.95, 9.2], [1.44, 7.81, 2.63], [8.72, 2.01, 6.27]], "Si": [[6.91, 9.57, 9.9], [2.38, 7.87, 1.34], [3.26, 6.22, 8.17], [1.46, 0.1, 8.7], [5.84, 9.37, 7.21], [7.55, 3.19, 6.59], [8.02, 5.26, 1.66]]}}, "density": {"method": "The volume that VASP's r²SCAN+rVV10 gave after the learned potential's quench.", "known_error": "It was 4% from the measured density (root mean square) in 45 oxide glasses and dense films.", "g_per_cm3": 2.25}, "thermal_conductivity": {"method": "Calculated by the harmonic theory of Allen and Feldman, in r²SCAN+rVV10 without spin, by our plane-wave PAW DFT code. That relaxed the cell's atoms again at its volume, to 0.003 eV/Å, and found its force constants by perturbation theory, at 500 eV and Γ. They were interpolated to 4×4×4 wavevectors, with the long-ranged forces of the Born charges. A mode's diffusivity sums its couplings to the others by the heat flux, and we gave that sum's delta function a Gaussian's standard deviation of 1.7 meV, which is four spacings of the lower half of the modes. The modes have Bose–Einstein statistics, and the structure is frozen at every temperature. Anharmonicity, the long free paths of sound waves, any electrons' heat and a film's interfaces are left out.", "known_error": "It usually reads low, and it failed its check on films. For about 55 bulk oxide glasses at room temperature, it gave a median 0.8 of the measured value, and 0.65 to 1.1 for eight in ten. About a quarter of those were measured as diffusivities, which we multiplied by our own heat capacities. For 19 oxide and nitride films the median was 0.8 too, but that range was 0.5 to 1.6, and it predicted the changes between one laboratory's films no better than assuming none. In–Zn and In–Ga–Zn oxides read 0.45 to 0.75, and no oxide of Hf or Zr could be checked. Other temperatures are nearly unchecked, and the cold values can be much lower still, as Si₃N₄'s was at 100 K.", "at_300_k_w_per_m_k": 0.748, "along_x_y_and_z_at_300_k_w_per_m_k": [0.647, 0.84, 0.758], "by_temperature_w_per_m_k": {"100 K": 0.365, "150 K": 0.509, "200 K": 0.613, "250 K": 0.69, "300 K": 0.748, "400 K": 0.828, "500 K": 0.879, "600 K": 0.913}}, "dielectric_response": {"method": "Perturbation theory in r²SCAN+rVV10 by our DFT code, on a shifted 2×2×2 mesh, with the ions' part from the harmonic modes at Γ. One soft mode can dominate that part in a cell.", "known_error": "These weren't themselves checked against measurements. In 356 oxide cells both constants were a median 2% above those of a method in VASP, whose static constant erred by about 25% against measured oxides. That one was 1.6 to 1.8 times too high for five of nine films with much La or Zr, and only 0.4 to 0.6 of the four highest measured constants, those of Nb₂O₅, SrTa₂O₆, LaLuO₃ and a bismuth borate.", "electronic_dielectric_constant": 2.27, "static_dielectric_constant": 4.65, "mean_born_charges_e": {"Al": 2.69, "B": 2.16, "O": -1.6, "Si": 3.09}}, "run_times": ["r²SCAN+rVV10 relaxation, perturbation theory with a field and Allen–Feldman sums in our DFT code (101 atoms): 517 s on 16 vCPUs (AMD EPYC)."]}